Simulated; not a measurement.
{"fragment": "Ru(chd)(CO)3", "formula": "RuC9H8O3", "covered_by": "O*, 16 in the cell, or 10.1 a nm²", "abbreviations": {"chd": "1,3-cyclohexadiene, C6H8"}, "face": "Ru(0001)", "about": "Part of a network of reactions for the thermal atomic layer deposition of Ru on itself. The slab was cut from the crystal at rev-vdW-DF2's lattice (a = 2.711, c = 4.276 Å), and is 6.4 Å thick, with its lowest 50% of atoms held. In rev-vdW-DF2's tests of this slab with Cl, CO and an adatom, a finer k-mesh than the energies' moved an energy of adsorption by up to 0.01 eV (0.5%), a wider cell (where the site was the same) by 0.01 eV (0.6%), and more held layers by 0.07 eV (3.3%), where the percentages are of those energies' mean size.", "method": "Plane-wave PAW DFT in our DFT code. rev-vdW-DF2 made the structures and vibrations, from starts that learned potentials proposed, and r²SCAN+rVV10, optB88-vdW and RPBE are single points on those structures. optB88-vdW is close kin to rev-vdW-DF2, so their agreement shows little. RPBE has no dispersion, so it binds large fragments too weakly, to the slab and to each other. A star marks what is adsorbed. Energies are electronic, with no zero-point energy unless they say so. PET-MAD ran with D3 dispersion. The slab is Ru100, with its lowest 50 atoms held, in a cell of 1.59 nm² by 27.5 Å, with a dipole correction. Its k-mesh is 2×2 shifted for structures and 3×3 shifted for energies, which are extrapolated from a Gaussian smearing of 0.2 eV. Each energy had a search for lower electronic states. rev-vdW-DF2's also tested for a magnet, and the other methods have spin only where it found one. In a bond or a structure the slab's atoms are marked (s) and the layer's (l), and z is from the slab's highest atom under the layer alone. Atoms count as bonded within 1.22 times the sum of their covalent radii plus 0.1 Å, and hollows of different stacking aren't told apart. Wavenumbers are with the slab held still, so by the reduced mass the stretch of a bond to one of its atoms is too low, by up to about half where that atom is much the lighter. The layer is held still too, so the stretch of a heavy atom's bond to one of its light atoms can be several times too low. The layer's copies are spectators, and whatever the equation names is added to them. Every structure has that same count, which stay whole on the slab but are arranged anew, and its energy is taken against the layer alone, as its own search arranged it, which needn't be the lowest way. What is added can squeeze the spectators into the rest of a small cell, which can cost more than on a wide face at this coverage. Only a metal atom that is added, bare or in a complex, may bond to spectators, and not if one of its ligands is their like. Any other bond to one counts as another species, and so as another step. Whether such a layer would form, or last at a process's temperature, isn't tested here.", "the_layer_alone_in_rev-vdW-DF2": {"copies_by_their_bonds": {"O to 3 Ru": 16}}, "known_errors": ["Against 9 binding energies of H, O and small molecules on Ru, Rh and Ir, derived from measurements, the mean absolute error was 0.33 eV (29% of the mean size) in rev-vdW-DF2, 0.49 (43%) in r²SCAN+rVV10, 0.33 (29%) in optB88-vdW and 0.29 (25%) in RPBE. In rev-vdW-DF2, all of them were too strong. RPBE's error is mostly that of NH₃ and two alkanes, which it binds too weakly or not at all. In rev-vdW-DF2, 7 differences between them of over 0.2 eV (0.61 on average) were 25% off, and 100% had the right sign. So rev-vdW-DF2 missed our pass mark (0.2 eV and 25%, with differences under 50% off and 85% right in sign). Trends between faces are barely tested. No measured case had a halogen, a precursor or a large ligand, or was on Mo or a compound.", "In all 26 whole reactions that were checked against tabulated enthalpies (of metal halides, carbonyls and RuO₄), all four methods put the way from the gaseous precursor to the film too far uphill, by a mean 1.6 to 1.9 eV a molecule (47% to 57% of the mean size). Their spread doesn't show this error, and how it's shared among the steps is unknown.", "That check is of clean faces. Among spectators only two values were checked, water's binding among O on Ru and CO's barrier to burning among O on Rh (with 0.44 of a layer, against the measured 0.5), and the mean absolute error was 0.18 eV (20% of the mean size) in rev-vdW-DF2, 0.33 (37%) in r²SCAN+rVV10, 0.18 (21%) in optB88-vdW and 0.27 (30%) in RPBE. These are too few for a pass.", "A lower arrangement may exist. A fragment that is no step's reactant has seldom had such a start.", "Of 161 random states and tops on covered faces, a search twice as long from another seed found one lower by over 0.1 eV for 29 (18%), by 1.12 eV at most, and only a higher one for 25. It found one for 1 of the 2 that had none.", "In 14 random cases with no spin in the narrower cells, VASP's r²SCAN+rVV10 gave the saddles' heights over their two ends within 0.008 eV of this program's on average (1.0% of their mean size), and 0.04 eV at worst."], "search": "The learned potential PET-MAD relaxed 56 starts, and then 40 changes to the lowest. The starts brought the free molecule down onto the layer or into a hole in it, or took its poses from the clean face, so a lower form may lie behind a barrier. Some were set aside, as it broke up (1 start). Another learned potential relaxed the lowest again. DFT relaxed 4 of the proposed structures.", "reaction": "Ru(chd)(CO)3(g) → Ru(chd)(CO)3*", "its_energy_eV": {"covered": {"rev-vdW-DF2": -1.5, "r²SCAN+rVV10": -2.35, "optB88-vdW": -1.24, "RPBE": 1.54, "range": "3.89 eV, 235% of their mean size (1.11 eV without RPBE)", "signs": "differ, but only by RPBE's"}, "clean": {"rev-vdW-DF2": -3.74, "r²SCAN+rVV10": -4.39, "optB88-vdW": -3.45, "RPBE": -1.2}}, "rise_from_the_clean_face_eV": {"rev-vdW-DF2": 2.23, "r²SCAN+rVV10": 2.04, "optB88-vdW": 2.21, "RPBE": 2.74, "range": "0.70 eV, 30% of their mean size (0.19 eV without RPBE)", "signs": "agree"}, "in_rev-vdW-DF2": {"bonded": "Ru to 3 Ru; C to 3 Ru (×3); O to 1 Ru (×3)", "bonded_on_the_clean_face": "Ru to 3 Ru; C to 3 Ru (×3); O to 1 Ru (×3)", "bonds_to_the_slab_Å": {"Ru1–Ru(s)": [2.73, 2.73, 2.75], "C16–Ru(s)": [2.22, 2.28, 2.29], "O17–Ru(s)": [2.15], "C18–Ru(s)": [2.19, 2.21, 2.23], "O19–Ru(s)": [2.15], "C20–Ru(s)": [2.19, 2.21, 2.23], "O21–Ru(s)": [2.15]}, "own_bonds_Å": {"Ru1–C2": 2.19, "Ru1–C4": 2.19, "C2–C4": 1.43, "Ru1–C6": 2.26, "C4–C6": 1.43, "C6–C8": 1.51, "C8–C11": 1.54, "Ru1–C14": 2.26, "C2–C14": 1.43, "C11–C14": 1.51, "Ru1–C16": 1.95, "C16–O17": 1.24, "Ru1–C18": 1.99, "C18–O19": 1.25, "Ru1–C20": 1.99, "C20–O21": 1.25}, "bader_charge_e": -0.93, "bader_charges_e": {"Ru1": 0.75, "C2": -0.09, "C4": -0.09, "C6": -0.1, "C8": 0.06, "C11": 0.06, "C14": -0.1, "C16": 0.47, "O17": -1.05, "C18": 0.42, "O19": -1.04, "C20": 0.42, "O21": -1.04}, "work_function_eV": {"the_layer_alone": 6.42, "with_it": 5.14}, "wavenumbers_cm-1": "58 73 82 124 133 147 152 168 171 195 258 303 309 322 323 364 392 413 417 420 441 473 481 506 519 534 548 601 616 779 823 835 859 878 925 936 981 1002 1003 1063 1114 1133 1170 1213 1256 1307 1332 1398 1412 1417 1445 1445 1454 1462 1500 2913 2924 2987 2998 3055 3058 3091 3101", "to_the_nearest_spectators_Å": ["C18–O(l) 2.79", "O17–O(l) 3.19", "O21–O(l) 3.25"], "structure_Å": "Ru1 0.00 0.00 2.34; C2 -0.21 0.97 4.30; H3 -0.70 1.94 4.32; C4 -0.95 -0.25 4.30; H5 -2.04 -0.24 4.32; C6 -0.18 -1.43 4.09; H7 -0.73 -2.34 3.84; C8 1.17 -1.61 4.74; H9 1.00 -1.98 5.77; H10 1.72 -2.40 4.22; C11 1.97 -0.30 4.75; H12 2.93 -0.43 4.24; H13 2.20 0.02 5.78; C14 1.20 0.81 4.08; H15 1.76 1.71 3.82; C16 1.56 -0.91 1.61; O17 2.58 -1.50 1.99; C18 -1.59 -0.88 1.53; O19 -2.58 -1.48 1.99; C20 -0.03 1.82 1.53; O21 -0.01 2.97 1.99; Ru(s) -0.02 -1.55 0.09; Ru(s) -1.39 0.80 0.11; Ru(s) 1.33 0.79 0.09; Ru(s) 2.74 -1.58 -0.15; Ru(s) -2.79 -1.59 -0.15; Ru(s) -0.02 3.21 -0.15; O(l) -2.80 1.62 1.20; O(l) 5.27 -3.04 1.23; O(l) -0.03 6.13 1.23"}, "run_times": ["a search for a fragment's layers with the learned potential PET-MAD (137 atoms): 3,325 s on 16 vCPUs (AMD EPYC).", "anneals by molecular dynamics, and relaxations with a learned potential, and not DFT (116 atoms): 103 s on one shared H100.", "relaxations with a learned potential, and not DFT, 2 runs (116 to 137 atoms): 1 to 3 s each on one shared H100.", "rev-vdW-DF2 relaxation of a slab in our DFT code, 8 runs (116 to 137 atoms): 72 to 2,132 s each on 16 vCPUs (AMD EPYC, Intel Xeon).", "rev-vdW-DF2 single point on a slab in our DFT code, with a search for lower electronic states, 3 runs (116 atoms): 77 to 1,006 s each on 16 vCPUs (AMD EPYC).", "a search for a fragment's poses with the learned potential PET-MAD (121 atoms): 662 s on 16 vCPUs (AMD EPYC).", "a search for a fragment's poses among spectators with the learned potential PET-MAD (137 atoms): 1,072 s on 16 vCPUs (AMD EPYC).", "r²SCAN+rVV10 single point on a slab in our DFT code, with a search for lower electronic states, 3 runs (116 to 137 atoms): 495 to 587 s each on 16 vCPUs (AMD EPYC).", "optB88-vdW single point on a slab in our DFT code, with a search for lower electronic states, 3 runs (116 to 137 atoms): 109 to 183 s each on 16 vCPUs (AMD EPYC).", "RPBE single point on a slab in our DFT code, with a search for lower electronic states, 3 runs (116 to 137 atoms): 77 to 197 s each on 16 vCPUs (AMD EPYC, Intel Xeon).", "a run of our DFT code that needed more memory, 2 runs (137 atoms): 523 to 2,366 s each on 16 vCPUs (Intel Xeon).", "rev-vdW-DF2 single point on a slab in our DFT code, with a search for lower electronic states, 2 runs (137 atoms): 1,057 to 1,312 s each on 32 vCPUs (Intel Xeon).", "rev-vdW-DF2 force constants of an adsorbate by finite differences in our DFT code, 4 runs (137 atoms): 1,219 to 1,852 s each on 16 vCPUs (AMD EPYC, Intel Xeon).", "rev-vdW-DF2 relaxation with a molecule's height held in our DFT code, with the learned potential PET-MAD choosing the steps, 2 runs (137 atoms): 644 to 1,695 s each on 16 vCPUs (AMD EPYC, Intel Xeon)."]}